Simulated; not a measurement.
{"formula": "CoInTiSe3", "space_group": "P2_1/m", "property": "magnetic ground state among collinear orders", "method": {"name": "r²SCAN", "program": "dft", "known_error": "On insulators without a U in our tests, it told rightly whether a magnet has a net moment or is an antiferromagnet in 124 of 135, missed measured ordered moments by 0.4 μB on average, and gave an order to 9 of 22 that really have none. Its competing phases and elements may have used any of our builds. Put on one zero, their energies agreed within 0.13 meV per atom in nine of ten, but about one magnetic run in fifty ended in another state."}, "notes": ["The moments are spins alone, and a site's is that within a sphere whose radius is about 0.4 of its atom's shortest bond.", "r²SCAN's large moments can open a gap in a chalcogenide or pnictide of Fe, Co or Ni that is really a metal, as FeSe is, though a real gap may also be over twice as wide.", "r²SCAN puts the magnetic metals Cr, Fe and Co too low in energy beside many of their compounds, so this crystal's energy above the hull may be too high."], "caution": "Some of these results are doubtful; see the notes after them.", "structure": {"cell": {"a": 8.053, "b": 3.647, "c": 10.291, "beta": 114.52}, "sites": [["Co", "2e", 0.0723, 0.25, 0.112], ["In", "2e", 0.3124, 0.25, 0.7784], ["Ti", "2e", 0.7116, 0.25, 0.6719], ["Se", "2e", 0.0756, 0.25, 0.3424], ["Se", "2e", 0.5496, 0.25, 0.3849], ["Se", "2e", 0.7579, 0.25, 0.9284]], "relaxed_in": "r²SCAN", "starting_structure": "a calculated one from the Alexandria database"}, "values": {"magnetic_order": "antiferromagnetic", "kind_of_order_is_decided_in_this_method": true, "net_moment_μB_per_formula_unit": 0.0, "site_moments_μB": {"Co": [1.84, -1.84, 1.78, -1.78], "Ti": [0.17, -0.17, 0.01, -0.01]}, "list_of_orders": [{"order": "the ground state's order (spins opposed in 3/4 of the Co–Co pairs at 2.64 Å, none at 8.05 Å and 1/4 at 8.27 Å)", "energy_meV_per_magnetic_atom": -42}, {"order": "spins opposed in half of the Co–Co pairs at 2.64 Å, none at 8.05 Å and half at 8.27 Å", "energy_meV_per_magnetic_atom": -37}, {"order": "spins opposed in half of the Co–Co pairs at 2.64 Å, all at 8.05 Å and half at 8.27 Å", "energy_meV_per_magnetic_atom": -37}, {"order": "spins opposed in all of the Co–Co pairs at 2.64 Å, none at 8.05 Å and none at 8.27 Å", "energy_meV_per_magnetic_atom": -35}, {"order": "parallel spins", "energy_meV_per_magnetic_atom": 0}]}, "ground_state": {"method": "r²SCAN", "program": "dft", "energy_above_hull_meV_per_atom": 94}, "notes_on_the_results": {"notes": ["By their coarse meshes of k-points, the list's energies can be several meV off.", "The crystal's relaxation moved far from the starting structure.", "Spins are opposed in 3/4 of the Co–Co pairs at 2.79 Å and in half at 3.65 Å.", "This is the lowest state found from 17 collinear starts. The list's distances and energies, per Co, are from rougher runs with fewer k-points, on the structure to which parallel spins first relaxed. With the two compared states relaxed and with the full k-points, this state lies 58 meV per Co below parallel spins. The list leaves out further states, from −34 up. In the list, the state at 0 is a metal.", "Parallel spins gain 19.3 meV per Co in another structure, to which an opposed order led, and the comparison allows for that.", "In its magnetic order, a distortion shifts atoms by up to 0.02 Å, which is averaged out in the structure that is given. Before that averaging, half of Co has 4 Se (1 at 2.36, 2 at 2.41 and 1 at 2.45 Å) and half has 4 Se at 2.36 to 2.45 Å."]}}